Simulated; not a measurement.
{"formula": "CuSb(PO4)2", "space_group": "P2_1/m", "property": "magnetic ground state among collinear orders", "method": {"name": "r²SCAN", "program": "dft", "known_error": "On insulators without a U in our tests, it told rightly whether a magnet has a net moment or is an antiferromagnet in 124 of 135, missed measured ordered moments by 0.4 μB on average, and gave an order to 9 of 22 that really have none. Its competing phases and elements may have used any of our builds. Put on one zero, their energies agreed within 0.13 meV per atom in nine of ten, but about one magnetic run in fifty ended in another state."}, "notes": ["The moments are spins alone, and a site's is that within a sphere whose radius is about 0.4 of its atom's shortest bond.", "A label such as O1 counts that element's sites, in the structure's order.", "The values with spin–orbit coupling rest on a further run, with no atom moved and the spins started along c. All the others leave it out.", "r²SCAN binds monovalent Cu in oxides too weakly against divalent Cu and the metal, by about 0.1 eV for each Cu atom in our test against measurement. So it makes Cu₂O unstable against CuO and Cu, though the real one is stable."], "caution": "Some of these results are doubtful; see the notes after them.", "structure": {"cell": {"a": 4.844, "b": 6.211, "c": 9.862, "beta": 95.55}, "sites": [["Cu", "2e", 0.1328, 0.25, 0.2084], ["Sb", "2e", 0.4215, 0.25, 0.7051], ["P", "2e", 0.645, 0.25, 0.4067], ["P", "2e", 0.898, 0.25, 0.9026], ["O", "2e", 0.2037, 0.25, 0.8751], ["O", "2e", 0.3304, 0.25, 0.3822], ["O", "2e", 0.7238, 0.25, 0.562], ["O", "2e", 0.8744, 0.25, 0.0534], ["O", "4f", 0.2244, 0.5538, 0.661], ["O", "4f", 0.2698, 0.5601, 0.1729]], "relaxed_in": "r²SCAN", "starting_structure": "a calculated one from the Alexandria database"}, "values": {"magnetic_order": "antiferromagnetic", "kind_of_order_is_decided_in_this_method": true, "net_moment_μB_per_formula_unit": 0.0, "site_moments_μB": {"Cu": [0.69, -0.69], "Sb": [0.09, -0.09], "O1": [0.04, -0.04], "O2": [0.05, -0.05], "O3": [0.08, -0.08], "O4": [0.05, -0.05], "O5": [0.06, -0.06], "O6": [0.05, -0.05, 0.02, -0.02]}, "with_spin_orbit": {"sizes_of_spin_moments_μB": {"Cu": 0.68}}, "without_it_on_the_same_k_points": {"sizes_of_spin_moments_μB": {"Cu": 0.69}}, "list_of_orders": [{"order": "spins opposed in all of the Cu–Cu pairs at 4.86 Å, none at 5.22 Å and none at 6.73 Å", "energy_meV_per_magnetic_atom": -4.8}, {"order": "spins opposed in all of the Cu–Cu pairs at 4.86 Å, all at 5.22 Å and all at 6.73 Å", "energy_meV_per_magnetic_atom": -4.0}, {"order": "the ground state's order (spins opposed in all of the Cu–Cu pairs at 4.86 Å, half at 5.22 Å and half at 6.73 Å)", "energy_meV_per_magnetic_atom": -3.8}, {"order": "spins opposed in none of the Cu–Cu pairs at 4.86 Å, none at 5.22 Å and all at 6.73 Å", "energy_meV_per_magnetic_atom": -1.8}, {"order": "parallel spins", "energy_meV_per_magnetic_atom": 0}]}, "ground_state": {"method": "r²SCAN", "program": "dft", "energy_above_hull_meV_per_atom": 105}, "notes_on_the_results": {"notes": ["By their coarse meshes of k-points, the list's energies can be several meV off.", "Spins are opposed in all of the Cu–Cu pairs at 4.84 Å and in half at 5.21 Å. The spins form (112) layers 1.2 to 1.7 Å apart, two up and two down.", "This is the lowest state found from 11 collinear starts. The list's distances and energies, per Cu, are from rougher runs with fewer k-points, on the structure relaxed from parallel spins. With the two compared states relaxed and with the full k-points, this state lies 11.1 meV per Cu below parallel spins. The order that is lowest in the list has no final run to set against this one, so the pattern of the opposed spins is in doubt. The list leaves out further states, from −0.8 up.", "In its magnetic order, a distortion strains the crystal by up to 0.2% and shifts atoms by up to 0.04 Å, which is averaged out in the structure that is given. Before that averaging, Cu has 6 O (4 at 1.88 to 2.08 and 2 at 2.53 to 2.59 Å).", "The ground state's band edges weren't searched for again with spin–orbit coupling, so its gap with that may be too wide.", "Without a U, the gap in r²SCAN of a compound with moments on an open d shell can be several times too narrow."]}}